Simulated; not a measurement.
{"formula": "CdF2", "space_group": "Fm-3m", "property": "the formation energy and the cohesive energy", "method": {"name": "the RPA on formation and cohesion, starting from the crystal as relaxed in r²SCAN", "program": "VASP 6.6.1", "as_run": ["VASP calculated the energy by the RPA, with exact exchange, on r²SCAN's orbitals, for the structure that r²SCAN relaxed, and moved no atom."], "by_quantity": ["formation energy, cohesive energy: RPA"], "in_general": "Exact exchange plus correlation in the random-phase approximation (RPA), on r²SCAN's orbitals, for the relaxed crystal, its elements and most free atoms, without vibrations. It takes metals and magnets. In our tests it missed 41 measured formation enthalpies by 0.05 eV per atom on average, and r²SCAN by 0.07. Twelve light insulators' cohesive energies were 0.1 to 0.4 eV per atom below the measurements in Goldzak et al. (2022). VASP gives the exchange and correlation energies. In a second check, our DFT code repeats them for the crystal and most elements, but no free atom. Our own scripts combine and extrapolate runs with several cutoffs, k-meshes, boxes and frozen cores.", "caveats": ["In our tests the RPA bound most nonmagnetic oxides and fluorides too weakly, usually by under 0.1 eV per atom, and at worst by about 0.2.", "The error is judged from the changes with the k-mesh and from tests against a second program. The cohesive energy's error also has an allowance for the free atoms, which is largest, and partly a guess, for an open d shell. Both errors leave out the RPA's own error.", "The RPA's orbitals, r²SCAN's and not PBEsol's, were chosen here partly because they matched measured energies and volumes slightly better, in tests that may have included this crystal."]}, "notes": ["VASP calculated the energy by the RPA, with exact exchange, on r²SCAN's orbitals, for the structure that r²SCAN relaxed, and moved no atom.", "The error is judged from the changes with the k-mesh and from tests against a second program. The cohesive energy's error also has an allowance for the free atoms, which is largest, and partly a guess, for an open d shell. Both errors leave out the RPA's own error. Between two forms of one formula the elements cancel, which usually leaves an error of 0.01 to 0.025 eV per atom. The calculations went as far as 125 k-points for CdF₂."], "values": {"formation_energy_by_the_RPA_in_eV_per_atom": -2.37, "cohesive_energy_by_the_RPA_in_eV_per_atom": 3.19}, "structure": {"cell": {"a": 5.388}, "sites": [["Cd", "4a", 0, 0, 0], ["F", "8c", 0.25, 0.25, 0.25]], "relaxed_in": "r²SCAN", "starting_structure": "a measured one from the Crystallography Open Database"}, "notes_on_the_results": {"notes": ["Formation energy by the RPA: −2.37 ± 0.03 eV per atom, from hcp Cd (space group P6_3/mmc) and F₂ molecules, whose energies were found beforehand. Solid Cd is as r²SCAN+rVV10 relaxed it.", "r²SCAN itself gives a formation energy of −2.495 eV per atom. In our tests the RPA bound most nonmagnetic oxides and fluorides too weakly, usually by under 0.1 eV per atom, and at worst by about 0.2.", "Cohesive energy by the RPA: 3.19 ± 0.06 eV per atom, from free atoms, without zero-point motion. For comparison, it gives 1.01 for hcp Cd and 0.72 for F₂ molecules, in eV per atom.", "r²SCAN itself gives a cohesive energy of 3.44 eV per atom. On the same structure as the RPA, exact exchange alone gives 2.1 eV per atom."], "on_the_method": {"uncertainty_of_the_calculation": {"formation energy": "0.03 eV per atom", "cohesive energy": "0.06 eV per atom"}}}, "run_times": {"this_calculation": ["Choice of k-meshes: 2 s on 4 vCPUs (AMD EPYC).", "VASP, r²SCAN ground state, 4 runs (3 atoms): from 9 s (3×3×3 k-mesh) to 33 s (864 k-points) on 16 vCPUs (AMD EPYC), summing to 74 s.", "VASP, RPA@r²SCAN total energy with its ground state (3 atoms, 3×3×3 k-mesh, 540 eV cutoff, all bands, 360 eV response cutoff): 89 s on 16 vCPUs (AMD EPYC).", "VASP, RPA@r²SCAN total energy at reduced cutoffs with its ground state, 3 runs (3 atoms, 400 eV cutoff, bands to 220 eV, 150 eV response cutoff): from 36 s (3×3×3 k-mesh) to 92 s (5×5×5 k-mesh) on 16 vCPUs, summing to 3.3 min.", "Together these used 96 vCPU-minutes."]}}